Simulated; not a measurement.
{"material": "AlN/Al₀.₆₈₇₅Ga₀.₃₁₂₅N on AlN(10−10)", "family": "junctions of wurtzite nitrides and oxides", "design": {"substrate": "AlN", "face": "10-10", "first": "AlN", "second": "Al0.6875Ga0.3125N"}, "junction": "AlN/Al₀.₆₈₇₅Ga₀.₃₁₂₅N on AlN(10−10)", "substrate": "AlN", "face": "10-10", "method": "VASP. Each layer is strained to the substrate's lattice and relaxed in r²SCAN+rVV10. Its band edges are HSE06's, plus the shift that spin–orbit coupling gives the valence edge in r²SCAN. A superlattice of the two, relaxed in r²SCAN, lines them up. An alloy's conduction edge is the centre of its lowest unfolded valley.", "check_against_measurements": {"summary": "Against ten measured wurtzite junctions, all with GaN or ZnO as one side, changes in the barrier for holes were worse than predicting none. That comes from ScAlN on GaN, which missed a second-hand value (Jin et al., 2020, as quoted by Lonergan et al., 2026) by 0.79 eV. Our DFT code gives the same barrier within 0.01, and the cause is unchecked. Scandium was left out of these rules after that was seen. The other nine missed by 0.07 on average, where their measured barriers average only 0.11 and none is over 0.25, so they miss the bar too. Of four barriers for electrons, two came out at about half the measured value, and one at over twice it. Larger barriers are unchecked, and the gaps weren't scored.", "properties": {"barrier for electrons": {"bar": "missed, with only four measured junctions against the six needed, which were 0.18 eV off on barriers that average 0.33", "least_change_taken_as_resolved": "0.35 eV"}, "barrier for holes": {"bar": "missed, with an error in a change of 0.25 eV, or 0.09 without one junction with scandium, where predicting no change has 0.17 and the bar is half of that", "least_change_taken_as_resolved": "0.35 eV"}}, "failed": {"barrier for holes, counting one junction with scandium, which was then left out of the family": "an error in a change of 0.25 eV, against a bar of 0.09 and 0.17 for predicting no change"}}, "limits": "The atoms are at rest and the interfaces abrupt. Each layer is taken as coherent and uniform, whether or not it could be grown so. This method's gaps are mostly too small, by up to about 0.3 eV in cubic III–V compounds, 0.5 in cubic II–VI ones and 0.9 in ZnO, so it can close a narrow gap that is really open. An alloy's small cell can split its top valence bands without any strain, which lifts its valence edge. The small cell also mixes the valleys, so the conduction edge can lie 0.3 eV above the cell's lowest level, and is then uncertain by about 0.1.", "definition": "A barrier is the step in energy that a carrier meets in passing from the first layer into the second, as the mean of the superlattice's two interfaces. For electrons it is the second layer's conduction edge less the first's, and for holes the first layer's valence edge less the second's.", "barriers_eV": {"HSE06": {"electrons": -0.486, "holes": -0.284}, "HSE06 with spin–orbit coupling": {"electrons": -0.486, "holes": -0.285}}, "alignment_as_calculated": "of type I, with both carriers in the second layer, though its smaller barrier is near enough to zero for the method's error to change the type", "first_layer": {"material": "AlN", "cell": "four atoms", "unstrained_a_by_Vegards_law_A": 3.102, "mean_strain_in_plane_percent": 0.0, "strain_along_growth_axis_percent": 0.01, "mean_tensile_stress_in_plane_GPa": 0.0, "mean_bond_lengths_A": {"Al–N": 1.888}, "band_gap_eV": {"HSE06": 5.636, "HSE06 with spin–orbit coupling": 5.635}, "HSE06_valleys_above_conduction_edge_eV": {"Γ": [0.0], "U": [0.67, 0.67, 0.67], "K": [0.71], "M": [1.55, 1.55, 1.55]}, "r2SCAN_splitting_of_top_two_valence_bands_eV": 0.223, "structure_before_relaxing": {"cell_A": [[4.97, 0.0, 0.0], [0.0, 3.102, 0.0], [0.0, -1.551, 2.686]], "symbols": ["Al", "N", "Al", "N"], "positions_A": [[1.242, -0.0, 1.791], [3.106, -0.0, 1.791], [3.728, 1.551, 0.895], [0.621, 1.551, 0.895]]}, "structure_after_relaxing": {"cell_A": [[4.97, 0.0, 0.0], [0.0, 3.102, 0.0], [0.0, -1.551, 2.687]], "symbols": ["Al", "N", "Al", "N"], "positions_A": [[1.226, 0.0, 1.791], [3.123, -0.0, 1.791], [3.711, 1.551, 0.895], [0.638, 1.551, 0.896]]}}, "second_layer": {"material": "Al0.6875Ga0.3125N", "cell": "one special quasirandom structure of 32 atoms", "unstrained_a_by_Vegards_law_A": 3.127, "mean_strain_in_plane_percent": -1.06, "strain_along_growth_axis_percent": 0.63, "mean_tensile_stress_in_plane_GPa": -4.9, "mean_bond_lengths_A": {"Al–N": 1.882, "Ga–N": 1.931}, "band_gap_eV": {"HSE06": 4.866, "HSE06 with spin–orbit coupling": 4.865}, "HSE06_valleys_above_conduction_edge_eV": {"Γ": [0.0], "U": [1.13, 1.2, 1.14], "K": [1.49], "M": [1.78, 2.01, 1.79]}, "r2SCAN_splitting_of_top_two_valence_bands_by_strain_and_the_cells_low_symmetry_eV": 0.041, "structure_before_relaxing": {"cell_A": [[9.94, 0.0, 0.0], [0.0, 6.204, 0.0], [0.0, -3.102, 5.451]], "symbols": ["Al", "N", "Al", "N", "Al", "N", "Al", "N", "Al", "N", "Ga", "N", "Ga", "N", "Al", "N", "Al", "N", "Ga", "N", "Al", "N", "Ga", "N", "Al", "N", "Ga", "N", "Al", "N", "Al", "N"], "positions_A": [[1.242, -0.0, 1.817], [3.106, -0.0, 1.817], [3.728, 1.551, 0.908], [0.621, 1.551, 0.908], [1.242, -1.551, 4.542], [3.106, -1.551, 4.542], [3.728, -0.0, 3.634], [0.621, -0.0, 3.634], [1.242, 3.102, 1.817], [3.106, 3.102, 1.817], [3.728, 4.653, 0.908], [0.621, 4.653, 0.908], [1.242, 1.551, 4.542], [3.106, 1.551, 4.542], [3.728, 3.102, 3.634], [0.621, 3.102, 3.634], [6.212, -0.0, 1.817], [8.076, -0.0, 1.817], [8.698, 1.551, 0.908], [5.591, 1.551, 0.908], [6.212, -1.551, 4.542], [8.076, -1.551, 4.542], [8.698, -0.0, 3.634], [5.591, -0.0, 3.634], [6.212, 3.102, 1.817], [8.076, 3.102, 1.817], [8.698, 4.653, 0.908], [5.591, 4.653, 0.908], [6.212, 1.551, 4.542], [8.076, 1.551, 4.542], [8.698, 3.102, 3.634], [5.591, 3.102, 3.634]]}, "structure_after_relaxing": {"cell_A": [[9.94, 0.0, 0.0], [0.0, 6.204, 0.0], [0.0, -3.102, 5.45]], "symbols": ["Al", "N", "Al", "N", "Al", "N", "Al", "N", "Al", "N", "Ga", "N", "Ga", "N", "Al", "N", "Al", "N", "Ga", "N", "Al", "N", "Ga", "N", "Al", "N", "Ga", "N", "Al", "N", "Al", "N"], "positions_A": [[1.247, 0.004, 1.819], [3.126, 0.033, 1.845], [3.707, 1.553, 0.905], [0.695, 1.551, 0.897], [1.245, -1.555, 4.541], [3.136, -1.554, 4.548], [3.719, -0.007, 3.631], [0.674, -0.036, 3.606], [1.233, 3.099, 1.827], [3.114, 3.067, 1.85], [3.725, 4.649, 0.912], [0.677, 4.655, 0.941], [1.238, 1.559, 4.539], [3.173, 1.553, 4.509], [3.722, 3.108, 3.629], [0.616, 3.142, 3.607], [6.166, 0.007, 1.821], [8.036, 0.006, 1.824], [8.685, 1.551, 0.902], [5.592, 1.554, 0.9], [6.167, -1.553, 4.545], [8.047, -1.586, 4.534], [8.673, -0.006, 3.631], [5.602, -0.002, 3.627], [6.182, 3.094, 1.824], [8.059, 3.095, 1.865], [8.67, 4.651, 0.908], [5.662, 4.65, 0.901], [6.179, 1.553, 4.535], [8.063, 1.584, 4.527], [8.671, 3.106, 3.632], [5.599, 3.104, 3.624]]}}, "superlattice_before_relaxing": {"cell_A": [[9.94, 0.0, 0.0], [0.0, 6.204, 0.0], [0.0, 0.0, 21.647]], "symbols": ["Al", "N", "Al", "N", "Al", "N", "Al", "N", "Al", "N", "Al", "N", "Al", "N", "Al", "N", "Al", "N", "Al", "N", "Al", "N", "Al", "N", "Al", "N", "Al", "N", "Al", "N", "Al", "N", "Al", "N", "Al", "N", "Al", "N", "Al", "N", "Al", "N", "Al", "N", "Al", "N", "Al", "N", "Al", "N", "Al", "N", "Al", "N", "Al", "N", "Al", "N", "Al", "N", "Al", "N", "Al", "N", "Al", "N", "Al", "N", "Al", "N", "Al", "N", "Al", "N", "Ga", "N", "Ga", "N", "Al", "N", "Al", "N", "Ga", "N", "Al", "N", "Ga", "N", "Al", "N", "Ga", "N", "Al", "N", "Al", "N", "Al", "N", "Al", "N", "Al", "N", "Al", "N", "Al", "N", "Ga", "N", "Ga", "N", "Al", "N", "Al", "N", "Ga", "N", "Al", "N", "Ga", "N", "Al", "N", "Ga", "N", "Al", "N", "Al", "N"], "positions_A": [[1.226, -0.0, 1.791], [3.123, -0.0, 1.791], [3.711, 1.551, 0.895], [0.638, 1.551, 0.896], [1.226, 4.653, 4.478], [3.123, 4.653, 4.478], [3.711, 0.0, 3.582], [0.638, -0.0, 3.582], [1.226, 3.102, 7.165], [3.123, 3.102, 7.164], [3.711, 4.653, 6.269], [0.638, 4.653, 6.269], [1.226, 1.551, 9.851], [3.123, 1.551, 9.851], [3.711, 3.102, 8.955], [0.638, 3.102, 8.956], [1.226, 3.102, 1.791], [3.123, 3.102, 1.791], [3.711, 4.653, 0.895], [0.638, 4.653, 0.896], [1.226, 1.551, 4.478], [3.123, 1.551, 4.478], [3.711, 3.102, 3.582], [0.638, 3.102, 3.582], [1.226, 0.0, 7.165], [3.123, -0.0, 7.164], [3.711, 1.551, 6.269], [0.638, 1.551, 6.269], [1.226, 4.653, 9.851], [3.123, 4.653, 9.851], [3.711, -0.0, 8.955], [0.638, -0.0, 8.956], [6.196, -0.0, 1.791], [8.093, -0.0, 1.791], [8.681, 1.551, 0.895], [5.608, 1.551, 0.896], [6.196, 4.653, 4.478], [8.093, 4.653, 4.478], [8.681, 0.0, 3.582], [5.608, -0.0, 3.582], [6.196, 3.102, 7.165], [8.093, 3.102, 7.164], [8.681, 4.653, 6.269], [5.608, 4.653, 6.269], [6.196, 1.551, 9.851], [8.093, 1.551, 9.851], [8.681, 3.102, 8.955], [5.608, 3.102, 8.956], [6.196, 3.102, 1.791], [8.093, 3.102, 1.791], [8.681, 4.653, 0.895], [5.608, 4.653, 0.896], [6.196, 1.551, 4.478], [8.093, 1.551, 4.478], [8.681, 3.102, 3.582], [5.608, 3.102, 3.582], [6.196, 0.0, 7.165], [8.093, -0.0, 7.164], [8.681, 1.551, 6.269], [5.608, 1.551, 6.269], [6.196, 4.653, 9.851], [8.093, 4.653, 9.851], [8.681, -0.0, 8.955], [5.608, -0.0, 8.956], [1.247, 0.004, 12.566], [3.126, 0.033, 12.592], [3.707, 1.553, 11.652], [0.695, 1.551, 11.644], [1.245, 4.649, 15.288], [3.136, 4.65, 15.294], [3.719, 6.197, 14.377], [0.674, 6.168, 14.353], [1.233, 3.099, 12.573], [3.114, 3.067, 12.596], [3.725, 4.649, 11.659], [0.677, 4.655, 11.688], [1.238, 1.559, 15.286], [3.173, 1.553, 15.256], [3.722, 3.108, 14.376], [0.616, 3.142, 14.354], [6.166, 0.007, 12.567], [8.036, 0.006, 12.571], [8.685, 1.551, 11.649], [5.592, 1.554, 11.647], [6.167, 4.651, 15.292], [8.047, 4.618, 15.28], [8.673, 6.198, 14.378], [5.602, 6.202, 14.374], [6.182, 3.094, 12.57], [8.059, 3.095, 12.612], [8.67, 4.651, 11.655], [5.662, 4.65, 11.648], [6.179, 1.553, 15.282], [8.063, 1.584, 15.274], [8.671, 3.106, 14.379], [5.599, 3.104, 14.37], [1.247, 3.106, 18.017], [3.126, 3.135, 18.042], [3.707, 4.655, 17.102], [0.695, 4.653, 17.094], [1.245, 1.547, 20.738], [3.136, 1.548, 20.745], [3.719, 3.095, 19.828], [0.674, 3.066, 19.803], [1.233, 6.201, 18.024], [3.114, 6.169, 18.047], [3.725, 1.547, 17.109], [0.677, 1.553, 17.138], [1.238, 4.661, 20.736], [3.173, 4.655, 20.706], [3.722, 0.006, 19.826], [0.616, 0.04, 19.805], [6.166, 3.109, 18.018], [8.036, 3.108, 18.021], [8.685, 4.653, 17.099], [5.592, 4.656, 17.097], [6.167, 1.549, 20.742], [8.047, 1.516, 20.731], [8.673, 3.096, 19.828], [5.602, 3.1, 19.824], [6.182, 6.196, 18.021], [8.059, 6.197, 18.062], [8.67, 1.549, 17.105], [5.662, 1.548, 17.098], [6.179, 4.655, 20.732], [8.063, 4.686, 20.724], [8.671, 0.004, 19.829], [5.599, 0.002, 19.821]]}, "superlattice_after_relaxing": {"cell_A": [[9.94, 0.0, 0.0], [0.0, 6.204, 0.0], [0.0, 0.0, 21.647]], "symbols": ["Al", "N", "Al", "N", "Al", "N", "Al", "N", "Al", "N", "Al", "N", "Al", "N", "Al", "N", "Al", "N", "Al", "N", "Al", "N", "Al", "N", "Al", "N", "Al", "N", "Al", "N", "Al", "N", "Al", "N", "Al", "N", "Al", "N", "Al", "N", "Al", "N", "Al", "N", "Al", "N", "Al", "N", "Al", "N", "Al", "N", "Al", "N", "Al", "N", "Al", "N", "Al", "N", "Al", "N", "Al", "N", "Al", "N", "Al", "N", "Al", "N", "Al", "N", "Al", "N", "Ga", "N", "Ga", "N", "Al", "N", "Al", "N", "Ga", "N", "Al", "N", "Ga", "N", "Al", "N", "Ga", "N", "Al", "N", "Al", "N", "Al", "N", "Al", "N", "Al", "N", "Al", "N", "Al", "N", "Ga", "N", "Ga", "N", "Al", "N", "Al", "N", "Ga", "N", "Al", "N", "Ga", "N", "Al", "N", "Ga", "N", "Al", "N", "Al", "N"], "positions_A": [[1.223, 0.005, 1.793], [3.118, -0.0, 1.783], [3.707, 1.55, 0.882], [0.638, 1.55, 0.879], [1.222, 4.653, 4.475], [3.119, 4.652, 4.472], [3.706, 0.0, 3.576], [0.634, 0.003, 3.583], [1.222, 3.101, 7.164], [3.118, 3.099, 7.159], [3.705, 4.653, 6.266], [0.634, 4.653, 6.268], [1.233, 1.552, 9.857], [3.128, 1.552, 9.863], [3.709, 3.096, 8.948], [0.633, 3.098, 8.958], [1.223, 3.097, 1.79], [3.119, 3.101, 1.782], [3.721, 4.653, 0.897], [0.617, 4.653, 0.931], [1.223, 1.551, 4.479], [3.119, 1.551, 4.472], [3.707, 3.101, 3.575], [0.634, 3.099, 3.581], [1.221, 0.001, 7.164], [3.118, 0.003, 7.16], [3.707, 1.551, 6.262], [0.633, 1.551, 6.268], [1.223, 4.653, 9.846], [3.108, 4.653, 9.809], [3.709, 0.006, 8.95], [0.633, 0.004, 8.959], [6.192, 0.003, 1.785], [8.087, 0.004, 1.8], [8.678, 1.546, 0.898], [5.6, 1.55, 0.882], [6.19, 4.653, 4.473], [8.088, 4.652, 4.472], [8.677, 0.001, 3.583], [5.602, 0.0, 3.577], [6.19, 3.102, 7.163], [8.087, 3.102, 7.15], [8.676, 4.653, 6.261], [5.602, 4.653, 6.266], [6.18, 1.552, 9.86], [8.071, 1.554, 9.807], [8.678, 3.099, 8.934], [5.599, 3.102, 8.955], [6.192, 3.099, 1.782], [8.088, 3.098, 1.789], [8.666, 4.657, 0.905], [5.611, 4.653, 0.89], [6.191, 1.551, 4.473], [8.087, 1.552, 4.473], [8.676, 3.101, 3.579], [5.603, 3.101, 3.575], [6.19, 0.0, 7.163], [8.087, 0.0, 7.152], [8.676, 1.551, 6.26], [5.603, 1.551, 6.265], [6.193, 4.652, 9.849], [8.082, 4.651, 9.801], [8.678, 0.003, 8.938], [5.6, 0.0, 8.957], [1.25, -0.001, 12.564], [3.13, 0.033, 12.599], [3.71, 1.554, 11.665], [0.695, 1.552, 11.661], [1.249, 4.648, 15.29], [3.14, 4.651, 15.299], [3.725, 6.196, 14.383], [0.677, 6.165, 14.352], [1.236, 3.104, 12.575], [3.117, 3.068, 12.604], [3.714, 4.649, 11.654], [0.7, 4.653, 11.653], [1.242, 1.557, 15.285], [3.178, 1.553, 15.261], [3.726, 3.109, 14.382], [0.62, 3.143, 14.356], [6.17, 0.005, 12.573], [8.042, 0.002, 12.561], [8.687, 1.557, 11.646], [5.6, 1.555, 11.659], [6.173, 4.651, 15.297], [8.052, 4.62, 15.287], [8.677, 6.198, 14.376], [5.609, 6.201, 14.379], [6.185, 3.098, 12.579], [8.064, 3.101, 12.614], [8.686, 4.648, 11.645], [5.657, 4.649, 11.655], [6.185, 1.554, 15.286], [8.069, 1.584, 15.278], [8.675, 3.108, 14.383], [5.604, 3.105, 14.378], [1.252, 3.107, 18.017], [3.131, 3.139, 18.048], [3.712, 4.655, 17.106], [0.701, 4.653, 17.095], [1.236, 1.545, 20.733], [3.128, 1.547, 20.732], [3.722, 3.1, 19.835], [0.677, 3.07, 19.802], [1.238, 6.2, 18.025], [3.119, 6.166, 18.051], [3.73, 1.548, 17.117], [0.683, 1.552, 17.139], [1.243, 4.66, 20.741], [3.189, 4.655, 20.745], [3.724, 0.001, 19.832], [0.619, 0.034, 19.802], [6.174, 3.11, 18.02], [8.043, 3.109, 18.038], [8.691, 4.654, 17.109], [5.598, 4.656, 17.1], [6.184, 1.547, 20.733], [8.068, 1.513, 20.774], [8.675, 3.101, 19.852], [5.61, 3.1, 19.826], [6.187, 6.196, 18.022], [8.064, 6.197, 18.076], [8.675, 1.55, 17.115], [5.668, 1.548, 17.102], [6.182, 4.657, 20.734], [8.072, 4.691, 20.774], [8.672, 0.001, 19.847], [5.605, 0.002, 19.819]]}, "run_times": ["r²SCAN+rVV10 relaxation of a strained layer in VASP, 2 runs (4 to 32 atoms): 80 to 995 s each on 16 vCPUs (AMD EPYC).", "r²SCAN and HSE06 levels of a strained layer in VASP, 2 runs (4 to 32 atoms): 66 to 2,074 s each on 16 vCPUs (AMD EPYC, Intel Xeon).", "r²SCAN levels of a strained layer, without and with spin–orbit coupling, in VASP, 2 runs (4 to 32 atoms): 36 to 476 s each on 16 vCPUs (AMD EPYC, Intel Xeon).", "r²SCAN relaxation of the superlattice in VASP (128 atoms): 902 s on 60 vCPUs (Intel Xeon)."]}